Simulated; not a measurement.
{"formula": "In6WO12", "space_group": "R-3", "property": "point defect", "of": {"defect": "O vacancy", "site": ["O", "18f", 0.0167, 0.1766, 0.8813]}, "method": {"name": "DD-RSH-CAM supercell at one k-point, with the atoms relaxed from where r²SCAN left them after a search in PBEsol, and corrected for its size, with r²SCAN's changes of energy in a larger supercell of 152 atoms", "program": "VASP 6.6.1, with our DFT code for the band gap and the permittivities, and pydefect 0.10.1 for the correction", "known_error": "Seven anion vacancies' levels were 0.2 eV from measured ones on average; those tests had no larger supercell and no relaxation in the hybrid."}, "notes": ["An element's sites are numbered in the order in which the structure lists them.", "The remaining notes are on the crystal's structure and ground state.", "The gap in r²SCAN is typically 20 to 30% too narrow, by our tests."], "caution": "Some of these results are doubtful; see the notes after them.", "structure": {"cell": {"a": 9.517, "c": 8.951}, "sites": [["In", "18f", 0.0331, 0.2492, 0.6442], ["W", "3a", 0, 0, 0], ["O", "18f", 0.0167, 0.1766, 0.8813], ["O", "18f", 0.0193, 0.2186, 0.3945]], "relaxed_in": "r²SCAN", "starting_structure": "a measured one from the Crystallography Open Database"}, "values": {"host_band_gap_eV": 4.69, "stable_charges": [2, 1, 0], "further_charges_may_be_stable": true, "transition_levels": [{"charges": "+2/+1", "above_valence_band_eV": 3.96, "below_conduction_band_eV": 0.73}, {"charges": "+1/0", "above_valence_band_eV": 4.47, "below_conduction_band_eV": 0.22}], "capture_of_a_carrier": {"charge_before": 1, "captures": "hole", "zero_phonon_line_eV": 3.96, "relaxation_energy_eV": 1.21, "mean_phonon_energy_meV": 75, "huang_rhys_factor": 16.1, "classical_barrier_to_nonradiative_capture_eV": 1.58, "emission_peak_if_radiative_eV": 2.76, "emission_width_at_300_K_eV": 0.75}}, "ground_state": {"method": "r²SCAN", "program": "our DFT code", "energy_above_hull_meV_per_atom": 7, "magnetic_order": "none"}, "notes_on_the_results": {"notes": ["Charges from +2 to 0 were calculated, in a supercell of 76 atoms whose images lie 9.5 Å apart. There, at one mean-value k-point, away from Γ, VASP relaxed 14 defect structures with PBEsol, and then, with r²SCAN, the best at each charge that the defect held. A relaxation stops, often at its first step in the second functional, once it is predicted to gain under 4 meV more in the first or 8 meV in the second, and that gain is counted. One that runs out of steps may have up to 50 meV left. The size correction (after Kumagai and Oba) uses a static permittivity of 18 to 45 by axis. Each of two sites of O had its own search through the charges. The numbers here are for the site O1, on which the defect costs least in r²SCAN, to within 0.1 eV, in mid-gap.", "VASP then relaxed the perfect cell and four of the defect's structures in DD-RSH-CAM, on the same lattice. The perfect cell's atoms moved by up to 0.04 Å, which gained 0.14 eV, and the defect's structures were given the same moves beforehand. The valence-band top is the perfect cell's highest level, moved by r²SCAN's step from its k-point to the true top. The gap of 4.69 eV is DD-RSH-CAM's by our DFT code on r²SCAN's structure, plus the 0.11 eV by which relaxing widened it at the cell's k-point. These values leave out spin–orbit coupling, which hardly changes the ground state's gap. DD-RSH-CAM's share of exact exchange falls from 100% at short range to 21% at long range, which is the inverse of the crystal's electronic permittivity, and is half way between at 0.3 Å. Where a band edge is made of d levels whose shell isn't full, DD-RSH-CAM's gap can be far too wide: by 1 to 3 eV in the monoxides from MnO to NiO (Liu et al., 2020, J. Phys.: Condens. Matter 32, 015502). In our tests it is 0.7 eV too wide in TiO₂, whose shell is empty, and in LiCoO₂, whose cobalt has no moment, it is 6.5 eV where HSE06 gives 4.2.", "With r²SCAN, VASP also relaxed the states that are stable or nearly so in a larger supercell, of 152 atoms whose images lie 12.5 Å apart, and corrected them likewise. That changed their energies by +0.19 eV at +2, −0.01 eV at +1 and −0.18 eV at 0. DD-RSH-CAM wasn't run in that cell, and its energies at those charges are given the same changes. A still larger cell might move a level by up to as much again, either way.", "As the Fermi level rises through the gap, the defect's charge seems to go from +2 to +1, then 0. (+2/+1) lies 3.96 eV above the valence-band top and 0.73 eV below the conduction-band bottom. (+1/0) lies 4.47 eV above the valence-band top and 0.22 eV below the conduction-band bottom. No negative state was found to be stable in the gap.", "Counting from the valence-band top, the study from r²SCAN's energies, in HSE06's gap of 3.7 eV, has (+2/+1) at 3.28 eV; (+1/0) unsettled at 3.66 eV. That puts (+2/+1) 0.42 eV below HSE06's conduction-band bottom. That study's energy at a charge of +1 isn't plain r²SCAN's, whose self-interaction tends to spread a carrier. The trapped electron's energy is taken from its orbital, as calculated in the same structure without that carrier.", "At a charge of +2, its nearest W (at first 1.92 Å away) moves about 0.25 Å outwards, and its 2 nearest In (at first 2.22 to 2.29 Å away) move about 0.2 Å outwards. At a charge of +1, with one unpaired electron and 82% of the atoms' spin on one W, its nearest W (at first 1.92 Å away) moves about 0.2 Å outwards, and its 2 nearest In (at first 2.22 to 2.29 Å away) move about 0.2 Å outwards. At a charge of 0, its nearest W (at first 1.92 Å away) moves about 0.2 Å outwards, and its 2 nearest In (at first 2.22 to 2.29 Å away) move about 0.15 Å inwards.", "The defect's own relaxation in DD-RSH-CAM gained 0.07 eV at +2, 0.13 eV at +1 and 0.05 eV at 0. With self-interaction taken out, the study in r²SCAN traps an electron 0.42 eV from the conduction-band bottom, at a charge of +1. Methods can differ by half an eV or more on such a carrier, even on one structure.", "At a charge of +1 the defect can capture a hole from the valence-band top, which frees 3.96 eV. The atoms then move, by 3.7 amu^½ Å in mass-weighted distance, and give 1.21 eV to phonons, so the emission peaks at 2.76 eV. Of that relaxation, 0.33 eV is the correction for the cell's size, mostly for the ions' polarisation beyond it. The motion and its forces are only those within the cell. By the forces that set off that motion, the phonons' mean energy is 75 meV, and so the Huang–Rhys factor is 16. That makes the band 0.71 eV wide at half its height in the cold, and 0.75 eV at 300 K. The two states' parabolas cross 1.6 eV up, which is the classical barrier to capture without light. Any error in DD-RSH-CAM's gap passes into these energies. Stiff modes rule the phonons' mean energy, so the Huang–Rhys factor is a lower bound. This hybrid's light wasn't checked against measurement.", "No run was made at a negative charge, since the search stops where PBEsol shows no level of the defect's own for more electrons, so such a state isn't ruled out.", "The levels on the other site are only for information, and are from r²SCAN's energies in the first supercell, counted from HSE06's valence-band top. On O2 it costs 0.39 eV more in mid-gap, and has (+2/0) unsettled at 2.98 eV. Another site is within 0.1 eV of the cheapest somewhere in the gap, and its deepest level may differ from the reported site's by over 0.25 eV, so the real crystal may have both sites' levels. So a lower state on another site may have been missed.", "The study in r²SCAN has these doubts, which the hybrid hasn't tested. A separate search, for the crystal's neutral vacancies, which our DFT code relaxed from a learned potential's guesses, found this defect lower without the larger supercell, with a formation energy at the valence-band top of 1.59 eV at a charge of 0, though perhaps on another site. So a stable charge or a level may be missing or wrong here."]}, "run_times": {"this_property": ["Our DFT code, r²SCAN DFPT permittivity and Born charges with their ground state (19 atoms, 81 k-points, further k-points of its own for the field's response): 29 s on 16 vCPUs (AMD EPYC).", "Our DFT code, RPA@r²SCAN dielectric matrix at one q-point with its ground state (19 atoms, 4 k-points, 976 empty bands, 150 eV screening cutoff): 15 s on 16 vCPUs (AMD EPYC).", "Our DFT code, DD-RSH-CAM single point (19 atoms, 54 k-points): 64 s on 16 vCPUs (Intel Xeon).", "Our DFT code, DD-RSH-CAM's screened stand-in single point with band energies (19 atoms, 54 k-points, bands at 2 k-points): 90 s on 16 vCPUs (AMD EPYC).", "Our DFT code, r²SCAN single point (19 atoms, 54 k-points): 5 s on 4 vCPUs (Intel Xeon 6975P-C).", "Our DFT code, HSE06 single point with band energies (19 atoms, 54 k-points, bands at 2 k-points): 58 s on 16 vCPUs (AMD EPYC).", "Our DFT code, r²SCAN single point with band energies (19 atoms, 100 k-points, bands at 4 k-points): 14 s on 4 vCPUs (Intel Xeon Platinum 8488C).", "Our DFT code, r²SCAN DFPT Γ-point phonons, permittivity and Born charges with their ground state (19 atoms, 81 k-points, further k-points of its own for the field's response): 52 s on 16 vCPUs (AMD EPYC).", "pydefect, finite-size charge corrections, 32 runs: 2 to 5 s each on 4 vCPUs, summing to 98 s.", "Its runs, timed or not, include those on the perfect crystal, and the semilocal search for the defect's structures."]}}